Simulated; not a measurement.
{"formula": "LaAuOTe", "space_group": "Cmme", "property": "effective masses", "method": {"name": "r²SCAN without spin–orbit coupling or phonons, as the bare bands' conductivity masses, averaged over each edge's carriers at 300 K", "program": "The DFT code and BoltzTraP2 26.3.1", "known_error": "In our tests against HSE06 with spin–orbit coupling, r²SCAN's mean masses were 8% off for the electrons of 12 semiconductors and 13% off for the holes of nine, which were mostly too light."}, "notes": ["A carrier's mass is the harmonic mean over directions.", "The distance to the next band is the least at one k-point, among the states within 0.1 eV of the edge.", "Spin–orbit coupling on its heavy atoms can change the masses markedly.", "Coordinates of k are in the reciprocal axes of the conventional cell.", "The remaining notes are on the crystal's structure and ground state.", "With spin–orbit coupling a gap in r²SCAN is usually too narrow, so it needn't be nearer the real one than the gap without."], "caution": "The crystal's structure or ground state is in some doubt; see the notes after the results.", "structure": {"cell": {"a": 5.969, "b": 6.017, "c": 10.331}, "sites": [["La", "4g", 0, 0.25, 0.3872], ["Au", "4e", 0.25, 0.25, 0], ["O", "4b", 0.25, 0, 0.5], ["Te", "4g", 0, 0.25, 0.7881]], "relaxed_in": "r²SCAN", "starting_structure": "a calculated one from the Open Quantum Materials Database"}, "values": {"electron_mass_mₑ": 0.65, "electron_masses_by_direction_mₑ": {"along a": 0.39, "along c": 0.7, "along b": 1.6}, "electron_density_of_states_mass_mₑ": 1.2, "effective_density_of_conduction_states_at_300_K_per_cm3": 3.2e+19, "conduction_bottom_at": "near k = (0.81, 0, 0)", "distance_to_the_next_conduction_band_eV": 0.69, "hole_mass_mₑ": 0.36, "hole_masses_by_direction_mₑ": {"along a": 0.22, "along b": 0.33, "along c": 1.8}, "hole_density_of_states_mass_mₑ": 0.46, "effective_density_of_valence_states_at_300_K_per_cm3": 7.8e+18, "valence_top_at": "zone-boundary point k = (0, 0, 0.5)", "distance_to_the_next_valence_band_eV": 0.43}, "ground_state": {"method": "r²SCAN", "program": "dft", "energy_above_hull_meV_per_atom": 51, "magnetic_order": "none"}, "notes_on_the_results": {"notes": ["The remaining notes are on the crystal's structure and ground state.", "Without spin–orbit coupling, a narrow gap in r²SCAN of a compound of Sb, Te, Hg or Tl can be too wide as well as too narrow."]}, "run_times": {"this_property": ["r²SCAN single point with band energies (8 atoms, 144 k-points, bands at 62 k-points): 20 s on 4 vCPUs (AMD EPYC).", "r²SCAN single point with band energies, 5 runs (8 atoms, 144 k-points): from 11 s (bands at 252 k-points) to 16 s (bands at 217 k-points) on 16 vCPUs (AMD EPYC), summing to 71 s.", "BoltzTraP2, band interpolation and Boltzmann transport (8 atoms, 3 bands, 745 irreducible k-points): 35 s on 4 vCPUs (AMD EPYC).", "Together these used 23 vCPU-minutes."]}}